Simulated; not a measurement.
{"formula": "Ba2MgTeO6", "space_group": "Fm-3m", "property": "refractive index and optical absorption", "method": {"name": "r²SCAN by independent particles, moved to HSE06's gap, without excitons, local fields, phonons or spin–orbit coupling", "program": "dft", "known_error": "In our tests on 54 crystals with direct gaps over 1.2 eV, it missed the refractive index measured below the gap by 3% on average, while Abbe numbers were about a quarter too high, and absorption near the edge was often only half the measured."}, "notes": ["If p, d or f levels of Te form a band edge, spin–orbit coupling mixes them, which can brighten a weak or forbidden transition, though not one that parity forbids.", "The onsets share the error of HSE06's gap. In our tests on 150 semiconductors to which it gave 1 to 4 eV, HSE06 missed the measured gap by 0.3 eV on average, and was up to about 1 eV too narrow in ionic ones.", "The remaining notes are on the crystal's structure and ground state.", "The gap in r²SCAN is typically 20 to 30% too narrow, by our tests."], "structure": {"cell": {"a": 8.138}, "sites": [["Ba", "8c", 0.25, 0.25, 0.25], ["Mg", "4a", 0, 0, 0], ["Te", "4b", 0.5, 0.5, 0.5], ["O", "24e", 0.2617, 0, 0]], "relaxed_in": "r²SCAN", "starting_structure": "a calculated one from the Materials Cloud three-dimensional crystals database, as copied in the data set Massive Atomic Diversity"}, "values": {"refractive_index_at_long_wavelengths": 1.91, "electronic_permittivity": 3.64, "refractive_index_at_589_nm": 1.94, "abbe_number": 45, "onset_of_direct_absorption_at_1_per_μm_eV": 4.48, "onset_above_band_gap_eV": 0.55, "onset_of_direct_absorption_at_10_per_μm_eV": 5.76, "direct_absorption_at_589_nm_per_μm": 0, "efficiency_of_an_ideal_solar_cell_0.5_μm_thick_by_direct_absorption_percent": 0.0}, "ground_state": {"method": "r²SCAN", "program": "dft", "energy_above_hull_meV_per_atom": 0, "magnetic_order": "none"}, "notes_on_the_results": {"notes": ["Every transition is moved up by 1.03 eV, which makes the least direct gap 3.94 eV, as in HSE06. That is also its band gap.", "The transition across r²SCAN's least direct gap, at Γ, is forbidden or nearly so: its Kane energy 2|p|²/m is under 0.01 eV. The first transition at that point whose mean Kane energy is 1 eV or more lies 0.54 eV higher.", "Direct absorption that is under 1 per μm, but can still matter in a thick piece, begins at the least direct gap of 3.94 eV.", "Up to 11 eV, the mean ε₂, smoothed, has peaks of 0.98 at 6.5 eV and 7.6 at 10.7 eV."]}, "run_times": {"this_property": ["HSE06 single point (10 atoms, 4×4×4 k-mesh): 9 s on 16 vCPUs (AMD EPYC).", "r²SCAN single point with independent-particle optics, 2 runs (10 atoms, 5×5×5 k-mesh): 6 s (1 k-point for the optics, 27 empty bands) and 1.9 min (40 empty bands) on 4 vCPUs (Intel Xeon).", "Together these used 10 vCPU-minutes."]}}